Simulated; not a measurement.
{"subject": "A step of wet etching: the Ge–H bond of Ge(GeH₃)₃–H, attacked in water by water, with 3 further water molecules", "context": "The cluster is a free molecule that stands for one site of germanium, with no lattice to hold it. The etchant is met in rinses and every aqueous bath. Clusters and etchants are crossed systematically, so this needn't be a workable etch, and one step's rate isn't a film's etch rate.", "cluster_smiles": "[GeH3][Ge:1]([GeH3])([GeH3])[H:2]", "etchant_smiles": "[OH2:3]", "numbered_atoms": "1 is the centre, 2 leaves it, and 3 or an atom like it attacks. Protons on N, O, S and halogens are free to move, so the names are of the starting forms.", "total_charge": 0, "method": {"search": "A learned potential (OrbMol-v2), with a correction for the solvent that we fitted to DFT, searched at random for the complexes, intermediates and saddles, with protons passing directly or by way of the other molecules. It kept only paths on which the named etchant breaks the named bond, though a water may bind the centre too, and which leave the cluster's other bonds whole. So an attack by another of the molecules, on another bond or on a capping group may be faster. Most of that search ran on a quicker network that we taught to copy the potential, which then refined the lowest. All structures are closed shells, so no path by way of radicals, or of the solid's own electrons and holes, was searched.", "structures_and_vibrations": "B3LYP-D4 in PySCF, in a C-PCM continuum of water with SMD's radii (but at least 2 Å for metals), then converged the lowest candidates, followed each saddle downhill to both its ends by relaxations in short steps, and gave the vibrations, by differences of its forces. Its basis is def2-SVP on H to F, and def2-TZVP on heavier atoms without the main groups' f functions, with diffuse functions on N, chalcogens and halogens. Every structure, vibration and energy here is from DFT or beyond. ", "energies": "Final energies are single points by PySCF, in the def2-TZVPD basis with density fitting, in SMD's continuum of water at 25 °C, with SMD18's radii for Br and I and at least 2 Å for each metal. Elements past Kr have def2's scalar-relativistic core potentials, and there is no other relativity, no spin–orbit coupling and no counterpoise correction. The second continuum is C-PCM, with 1.2 times the van der Waals radii (1.32 Å for H, and at least 2.4 Å for metals) and no surface tensions. The values in a vacuum are on the same structures. There most ions with two or more negative charges don't bind their last electrons, which only the basis holds in. CCSD(T) is a composite estimate of its basis limit in a vacuum, with ωB97M-V's solvation energy added: Hartree–Fock in quadruple zeta, MP2's correlation extrapolated from triple and quadruple zeta (both by PySCF), and Psi4's DLPNO-CCSD(T) less its local MP2 in triple zeta, with its normal cut-offs, but for a tight one on pairs and looser ones on triples. The bases are jun-cc-pV(n+d)Z for H, B to F and Al to Cl, cc-pwCVnZ for the d block, and aug-cc-pwCVnZ less its highest diffuse shell for the heavier p block, with core potentials from Cu on. The d block's outer cores and the heavier p block's d shells are correlated, and other cores are frozen. On 14 small reactions of ours, the local approximation was 0.014 eV (0.6% of their mean size) from canonical CCSD(T) on average, and at most 0.04 eV (3%), and bound every complex a little too weakly.", "charges_and_bond_orders": "Charges, Wiberg's bond orders (both in intrinsic atomic orbitals) and frontier levels are ωB97M-V's in SMD. Atoms are numbered by their lines in that point's own structure, and angles are in degrees.", "free_energies": "A free energy adds to each method's energy the zero-point and thermal terms of a rigid rotor and harmonic oscillator, with Grimme's free-rotor entropy for soft modes, at 1 mol/L. Each state is the lowest arrangement that was found for it, with no symmetry number or entropy of conformers, so values are for one bond. Changes of conformer and of hydrogen bonds, the moves of protons away from an intermediate's centre or within the reactants' and products' complexes, and a metal's uptake of water are all taken to be fast.", "barriers_and_rates": "The barrier is the largest rise in free energy along the path, from the separate reactants, their complex, or any intermediate that is reached before that rise's top. B3LYP-D4, with estimated thermal terms, judges which minima off the path are so reached. But where such a minimum seemed deep enough to raise the barrier, and its way in lay within about 30 kJ/mol of that top, ωB97M-V at 25 °C settles it for all methods. Every method's barrier is along the path that is lowest by ωB97M-V, which needn't be its own lowest. Rates are Eyring's, with no tunnelling or recrossing. The continuum is that of pure water at 25 °C at every temperature, which is a rough stand-in for a hot or concentrated bath, and its own entropy is counted in the energy. Bringing molecules together costs a gas's entropy here, so a barrier from the separate reactants probably grows too fast with temperature, by roughly 15 kJ/mol in 100 K, and these rates give no reliable activation energy."}, "known_errors": "These calculations missed their check against measurements, in every method. On 31 measured rates of molecules in water, ωB97M-V's barriers are 13 kJ/mol (17%) off on average, which is over a hundredfold in rate. It orders 49 of 53 clearly different pairs of molecules' rates rightly, but its differences are about as far off as the measured ones are large. Against 19 etch rates of Si, Ge and their compounds, each taken as one site's barrier, it's 27 kJ/mol (30%) off, and orders only 16 of 21 clear pairs rightly, so it doesn't predict selectivities. Its 22 activation energies are 30 kJ/mol (51%) too low on average. No molecule tested an oxidation, fluoride's attack on Si, or any bond of Si or Ge but Si–O, and nothing tested HfO₂, ZrO₂, a low-k film or any III–V compound but AlN. For bonds of Ge, ωB97M-V rightly makes SiGe slower than Si in TMAH, but with a barrier 40 kJ/mol (46%) too high. That of Ge in H₂O₂ is 57 (83%) too high, which wrongly makes it slower than Si there, though it really etches far faster. In our own tests, three new searches in place of the one, with an earlier and less thorough way of following them up, moved 102 barriers by 4 kJ/mol (6%) on average, 13 of them by over 10, and by at most 26. Converging and vibrating the structures again in a triple-zeta basis on every atom moved 21 smaller cases' barriers by 1.2 kJ/mol (1.4%) on average, and by at most 4. The forces leave out the grid's response. Adding it, on a finer grid, moved 34 structures' free energies by 0.3 kJ/mol on average (0.4% of a typical barrier), and by at most 3.", "separate_reactants": {"about": "The zero of every level is the cluster alone at 1 mol/L, and the etchant together with its waters at 13.8 mol/L, which is pure water's 55.3 shared among such clusters, each in the continuum.", "cluster": {"centre": "Ge2", "centre's_charge": 0.02, "centre's_neighbours": [{"atoms": "Ge2–H8", "group": "H, which leaves", "length_ang": 1.548, "bond_order": 0.96, "charge": -0.07}, {"atoms": "Ge2–Ge1", "group": "GeH₃", "length_ang": 2.437, "bond_order": 0.99, "charge": 0.28, "angle_from_the_leaving_atom": 109}, {"atoms": "Ge2–Ge3", "group": "GeH₃", "length_ang": 2.438, "bond_order": 0.99, "charge": 0.28, "angle_from_the_leaving_atom": 109}, {"atoms": "Ge2–Ge4", "group": "GeH₃", "length_ang": 2.438, "bond_order": 0.99, "charge": 0.28, "angle_from_the_leaving_atom": 109}], "highest_filled_eV": -9.278, "lowest_empty_eV": 1.232}, "etchant_with_its_waters": {"molecules": "4 H₂O", "highest_filled_eV": -11.552}}, "mechanism": "direct: no adduct of the new group was found to lie on the path", "lowest_path_found": [{"point": "the reactants' complex", "molecules": "Ge₄H₁₀ + 4 H₂O", "free_energy_at_25_C_kJ_per_mol": {"ωB97M-V": 18.6, "PBE0-D3(BJ)": 17.6, "r²SCAN-D4": 18.6, "LC-ωPBE-D3(BJ)": 17.0, "ωB97M-V in C-PCM": 35.5}, "energy_without_thermal_terms_by_ωB97M-V_kJ_per_mol": -25.6, "centre": "Ge2", "centre's_charge": 0.02, "centre's_neighbours": [{"atoms": "Ge2–H5", "group": "H, which leaves", "length_ang": 1.549, "bond_order": 0.96, "charge": -0.06}, {"atoms": "Ge2–Ge1", "group": "GeH₃", "length_ang": 2.44, "bond_order": 0.99, "charge": 0.27, "angle_from_the_leaving_atom": 108}, {"atoms": "Ge2–Ge3", "group": "GeH₃", "length_ang": 2.438, "bond_order": 0.99, "charge": 0.28, "angle_from_the_leaving_atom": 108}, {"atoms": "Ge2–Ge4", "group": "GeH₃", "length_ang": 2.439, "bond_order": 0.99, "charge": 0.28, "angle_from_the_leaving_atom": 108}]}, {"point": "saddle 1", "what": "Between the two ends of its descents, Ge2–O8 forms, Ge2–H5 breaks, H20 moves from O6 to O9, H21 moves from O7 to O6, H23 moves from O8 to O7 and H26 moves from O9 to H5.", "unstable_mode_per_cm": "425i", "that_mode_mostly_changes": ["H5–H26", "Ge2–H5"], "free_energy_at_25_C_kJ_per_mol": {"ωB97M-V": 197.5, "PBE0-D3(BJ)": 188.5, "r²SCAN-D4": 177.2, "LC-ωPBE-D3(BJ)": 199.7, "ωB97M-V in C-PCM": 211.3}, "energy_without_thermal_terms_by_ωB97M-V_kJ_per_mol": 157.0, "centre": "Ge2", "centre's_charge": 0.24, "centre's_neighbours": [{"atoms": "Ge2–H5", "group": "H, which leaves", "length_ang": 1.819, "bond_order": 0.52, "charge": -0.3}, {"atoms": "Ge2–Ge1", "group": "GeH₃", "length_ang": 2.45, "bond_order": 0.95, "charge": 0.27, "angle_from_the_leaving_atom": 91}, {"atoms": "Ge2–Ge3", "group": "GeH₃", "length_ang": 2.443, "bond_order": 0.97, "charge": 0.27, "angle_from_the_leaving_atom": 91}, {"atoms": "Ge2–Ge4", "group": "GeH₃", "length_ang": 2.45, "bond_order": 0.96, "charge": 0.26, "angle_from_the_leaving_atom": 88}, {"atoms": "Ge2–O8", "group": "OH", "length_ang": 2.121, "bond_order": 0.35, "charge": -0.95, "hydrogen_bonds_accepted": 1, "angle_from_the_leaving_atom": 172}], "other_changing_bonds": [{"atoms": "H5–H26", "length_ang": 1.252, "bond_order": 0.2}, {"atoms": "O6–H20", "length_ang": 1.447, "bond_order": 0.24}, {"atoms": "O9–H20", "length_ang": 1.063, "bond_order": 0.59}, {"atoms": "O9–H26", "length_ang": 1.072, "bond_order": 0.59}]}, {"point": "the products' complex", "molecules": "Ge₄H₁₀O + H₂ + 3 H₂O", "free_energy_at_25_C_kJ_per_mol": {"ωB97M-V": 21.0, "PBE0-D3(BJ)": 24.3, "r²SCAN-D4": 16.3, "LC-ωPBE-D3(BJ)": 22.7, "ωB97M-V in C-PCM": 29.3}, "energy_without_thermal_terms_by_ωB97M-V_kJ_per_mol": 1.6, "centre": "Ge2", "centre's_charge": 0.44, "centre's_neighbours": [{"atoms": "Ge2–H5", "group": "H₂, which leaves", "length_ang": 4.962, "bond_order": 0, "charge": 0.01}, {"atoms": "Ge2–Ge1", "group": "GeH₃", "length_ang": 2.446, "bond_order": 0.96, "charge": 0.27}, {"atoms": "Ge2–Ge3", "group": "GeH₃", "length_ang": 2.449, "bond_order": 0.95, "charge": 0.25}, {"atoms": "Ge2–Ge4", "group": "GeH₃", "length_ang": 2.439, "bond_order": 0.97, "charge": 0.28}, {"atoms": "Ge2–O6", "group": "OH", "length_ang": 1.851, "bond_order": 0.72, "charge": -0.85, "hydrogen_bonds_accepted": 1}]}], "barrier": {"at_25_C_kJ_per_mol": {"ωB97M-V": 197.5, "PBE0-D3(BJ)": 188.5, "r²SCAN-D4": 177.2, "LC-ωPBE-D3(BJ)": 199.7, "ωB97M-V in C-PCM": 211.3}, "range_over_the_methods_kJ_per_mol": 34.1, "that_range_as_percent_of_ωB97M-V's_barrier": 17, "by_ωB97M-V_it_runs": "from the separate reactants to saddle 1", "its_parts_by_ωB97M-V_kJ_per_mol": {"energy_in_a_vacuum": 196.1, "the_continuum": -39.1, "zero_point_energy": -8.4, "thermal_enthalpy": -2.2, "minus_T_times_entropy": 51.1}, "the_same_rise_by_the_structures'_B3LYP-D4_kJ_per_mol": 197.7}, "rates": [{"celsius": 25, "barrier_by_ωB97M-V_kJ_per_mol": 197.5, "log10_of_the_rate_per_second_in_pure_water": {"ωB97M-V": -21.8, "PBE0-D3(BJ)": -20.2, "r²SCAN-D4": -18.3, "LC-ωPBE-D3(BJ)": -22.2, "ωB97M-V in C-PCM": -24.2}}, {"celsius": 80, "barrier_by_ωB97M-V_kJ_per_mol": 207.1, "log10_of_the_rate_per_second_in_pure_water": {"ωB97M-V": -17.8, "PBE0-D3(BJ)": -16.4, "r²SCAN-D4": -14.8, "LC-ωPBE-D3(BJ)": -18.1, "ωB97M-V in C-PCM": -19.8}}, {"celsius": 160, "barrier_by_ωB97M-V_kJ_per_mol": 221.1, "log10_of_the_rate_per_second_in_pure_water": {"ωB97M-V": -13.7, "PBE0-D3(BJ)": -12.6, "r²SCAN-D4": -11.3, "LC-ωPBE-D3(BJ)": -14.0, "ωB97M-V in C-PCM": -15.4}}], "net_reaction": {"about": "That bond's reaction with the neutral reagent, between separate molecules in the continuum with no explicit water, each at 1 mol/L but for water, which is pure. Against eight measured equilibria, ωB97M-V's net reactions are 28 kJ/mol (109%) too favourable for the four in which HF replaces a borate's OH, and 6 (47%) off on average for the rest.", "smiles": "O + [GeH3][GeH]([GeH3])[GeH3] >> [H][H] + [OH][Ge]([GeH3])([GeH3])[GeH3]", "free_energy_at_25_C_kJ_per_mol": {"ωB97M-V": 9.2, "PBE0-D3(BJ)": 14.6, "r²SCAN-D4": 3.7, "LC-ωPBE-D3(BJ)": 13.9, "CCSD(T)": 12.6, "ωB97M-V in C-PCM": 7.8}, "energy_without_thermal_terms_by_ωB97M-V_kJ_per_mol": 23.7}, "other_saddles_or_held_points": {"about": "These are the structures' own B3LYP-D4 energies, with no thermal terms, above the reactants' complex. None is on the paths above.", "list": [{"between": ["the products' complex", "an adduct"], "is_a_saddle": true, "energy_kJ_per_mol": 182.9, "changing_bonds_ang": ["Ge–H 1.77", "Ge–O 2.11", "H–H 1.27", "O–H 1.05"]}, {"between": ["the reactants' complex", "an adduct"], "is_a_saddle": true, "energy_kJ_per_mol": 183.2, "changing_bonds_ang": ["Ge–O 2.25"]}]}, "starts_in_the_search": 9016, "series": ["Ge–H, with H or GeH₃ on the centre, in which what changes is the number of GeH₃ groups on the centre", "Ge–H, with OH or GeH₃ on the centre, in which what changes is the number of GeH₃ groups on the centre", "Ge–H, with F or GeH₃ on the centre, in which what changes is the number of GeH₃ groups on the centre", "Ge–H, with SiH₃ or GeH₃ on the centre, in which what changes is the number of GeH₃ groups on the centre", "M–H with three M′H₃ groups, in which what changes is the elements M and M′", "Ge(GeH₃)₃–H with each etchant"], "structures_ang": {"the separate cluster": ["Ge -1.952 -0.707 1.010", "Ge -0.328 0.468 -0.377", "Ge 1.312 1.591 1.034", "Ge 0.790 -1.099 -1.873", "H -2.678 0.264 1.966", "H -1.239 -1.776 1.866", "H -3.017 -1.417 0.147", "H -1.069 1.530 -1.226", "H 0.633 2.601 1.985", "H 2.067 0.556 1.895", "H 2.350 2.356 0.183", "H 1.827 -0.380 -2.762", "H 1.528 -2.177 -1.052", "H -0.224 -1.810 -2.795"], "the reactants' complex": ["Ge -2.000 0.622 0.025", "Ge -1.431 -1.261 1.469", "Ge -1.060 -3.263 0.129", "Ge 0.504 -0.809 2.883", "H -2.641 -1.519 2.403", "O 0.525 3.186 -1.713", "O 1.476 1.941 0.556", "O 1.104 0.918 -3.159", "O 1.817 -0.395 -0.858", "H -1.706 1.970 0.717", "H -1.206 0.567 -1.292", "H -3.505 0.584 -0.324", "H 0.125 -3.039 -0.836", "H -2.303 -3.611 -0.719", "H -0.725 -4.482 1.016", "H 0.451 -1.673 4.162", "H 0.537 0.676 3.310", "H 1.821 -1.125 2.148", "H -0.442 3.250 -1.667", "H 1.673 0.375 -0.254", "H 0.772 1.900 1.222", "H 1.090 2.457 -0.194", "H 1.888 0.996 -3.723", "H 0.699 2.414 -2.308", "H 1.391 0.368 -2.387", "H 1.146 -1.047 -0.603"], "saddle 1": ["Ge -1.737 0.868 1.252", "Ge -0.384 0.482 -0.754", "Ge -1.126 1.791 -2.679", "Ge 1.587 -0.871 -1.286", "H 0.755 1.812 -0.267", "O 0.993 -0.990 2.463", "O -0.513 -2.593 0.875", "O -1.674 -1.178 -1.042", "O 1.858 1.236 1.695", "H -3.081 1.492 0.803", "H -1.072 1.870 2.224", "H -2.080 -0.410 2.045", "H -1.915 3.045 -2.233", "H -2.047 0.975 -3.615", "H 0.077 2.282 -3.519", "H 2.482 -1.193 -0.071", "H 1.217 -2.210 -1.966", "H 2.459 -0.067 -2.284", "H 1.745 -1.546 2.719", "H 1.477 0.288 1.989", "H 0.453 -1.545 1.829", "H 0.056 -3.248 0.444", "H -0.983 -2.115 0.117", "H -1.510 -1.585 -1.906", "H 1.598 1.882 2.377", "H 1.364 1.531 0.790"], "the products' complex": ["Ge 0.321 0.224 -3.496", "Ge -0.212 -0.421 -1.198", "Ge -1.411 1.356 -0.013", "Ge -1.309 -2.592 -1.009", "H -2.015 -1.750 3.230", "O 1.399 -0.693 -0.328", "O 1.384 1.740 2.582", "O 0.969 -0.969 2.340", "O 2.534 1.799 0.076", "H 1.130 1.538 -3.508", "H 1.155 -0.872 -4.192", "H -0.977 0.441 -4.300", "H -0.636 2.688 -0.094", "H -2.797 1.562 -0.662", "H -1.617 0.998 1.472", "H -2.718 -2.517 -1.632", "H -0.499 -3.677 -1.748", "H -1.442 -2.998 0.472", "H 1.100 -0.958 1.355", "H 1.881 0.168 -0.259", "H 0.518 2.175 2.547", "H 1.178 0.771 2.574", "H -2.135 -1.113 2.830", "H 0.036 -1.201 2.466", "H 2.124 1.881 0.973", "H 2.038 2.419 -0.480"]}, "run_times": ["search by a learned potential (OrbMol-v2) plus a model of solvation (26 atoms): 615 s on 32 vCPUs (Intel Xeon).", "convergence of saddles, with the descents to their ends, by B3LYP-D4 in C-PCM water, in PySCF, 3 runs (26 atoms): 1,079 to 7,708 s each on 8 vCPUs (AMD EPYC, Intel Xeon).", "relaxation of the lowest candidates by B3LYP-D4 in C-PCM water, in PySCF, 4 runs (14 to 26 atoms): 34 to 563 s each on 8 vCPUs (AMD EPYC, Intel Xeon).", "vibrations by B3LYP-D4 in C-PCM water, in PySCF, 3 runs (26 atoms): 463 to 712 s each on 32 vCPUs (AMD EPYC, Intel Xeon).", "search by a learned potential (OrbMol-v2) plus a model of solvation, 3 runs (12 to 15 atoms): 23 to 287 s each on 16 vCPUs (AMD EPYC).", "vibrations by B3LYP-D4 in C-PCM water, in PySCF, 2 runs (14 to 15 atoms): 192 to 257 s each on 16 vCPUs (AMD EPYC).", "relaxation of the lowest candidates by B3LYP-D4 in C-PCM water, in PySCF, 3 runs (2 to 12 atoms): 12 to 133 s each on 4 vCPUs (AMD EPYC).", "vibrations by B3LYP-D4 in C-PCM water, in PySCF, 3 runs (2 to 12 atoms): 4 to 235 s each on 4 vCPUs (AMD EPYC, Intel Xeon).", "search by a learned potential (OrbMol-v2) plus a model of solvation, 2 runs (2 to 3 atoms): 10 to 13 s each on 4 vCPUs (AMD EPYC).", "def2-TZVPD single points in PySCF, in four functionals in SMD water, and in ωB97M-V also in C-PCM and a vacuum, 8 runs (2 to 26 atoms): 5 to 1,124 s each on 4 vCPUs (AMD EPYC)."]}